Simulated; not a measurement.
{"material": "amorphous Al₄₂Ti₃₀Zr₁₆La₁₂ oxide", "family": "amorphous high-κ oxides", "design": {"base": "Al", "second": "Ti", "second_percent": 30, "third": "Zr", "third_percent": 16, "fourth": "La", "fourth_percent": 12, "nitrogen": 0}, "nominal_atomic_percent": {"Al": 15.38, "La": 4.4, "O": 63.37, "Ti": 10.99, "Zr": 5.86}, "method": "The learned potential PET-MAD-S 1.6 cooled 6 melts of about 101 atoms (starting temperature 3200 to 3800 K) at 71 to 84 K/ps, with its pressure corrected to DFT's, to 45% of their starting temperature, and then to 300 K in a few ps. r²SCAN+rVV10 then relaxed each glass's atoms and volume at 0 K. Springs kept the hot anions from pairing. So fast a quench leaves more disorder than a real glass has, and the composition may really crystallise or unmix. VASP then calculated the cells in r²SCAN+rVV10 at one k-point, without spin. A cell counts as relaxed if no force is over 0.15 eV/Å. A learned potential proposes how the ions follow a strain or a field, and directions in which it slides are pinned. That can leave one cell's modulus a fifth too high. The moduli are Voigt's averages, an upper bound. Neighbours are counted within 1.32 times the cation's usual distance to its three nearest anions, and their means are over the cations. The mean bond length averages each kind of bond's median. The formation energy is from the elements' crystals and molecules, whose runs had their own cutoff and k-meshes, with no correction. The electrons' responses are plain r²SCAN's. The spectrum is of independent electrons on a finer mesh, with the empty bands raised by HSE06's shift. Tauc's line is fitted where α is 30,000 to 200,000 per cm, and no gap is given where it ends well below the cells' lowest transitions. The index is at 633 nm, from ε∞ in a finite field, with that spectrum's dispersion.", "check_against_measurements": {"summary": "Against measurements on dense films and bulk glasses of oxides and oxynitrides, this method's mean error, and its root-mean-square error in a change, were: density 1% low and 5% (45 cases); Young's modulus 18% low and 21% (29 cases); index 1% high and 3% (34 cases); dielectric constant κ 3% low and 37% (76 cases); Tauc gap 13% low and 23% (31 cases, and 1 with no value). Over amorphous materials of all sorts, they were 1% high and 2% for 50 bond lengths, and 1% high and 13% for 53 coordination numbers. No formation energy or thermal conductivity was compared.", "properties": {"density": {"bar": "met", "least_change_taken_as_resolved": "12%"}, "Young's modulus": {"bar": "missed, with an error in a change of 21% (23% among films), against a bar of 11% and 64% for predicting no change", "least_change_taken_as_resolved": "26%"}, "refractive index": {"bar": "missed, with an error in a change of 4.1% among films, against a bar of 3.5% and 19% for predicting no change", "least_change_taken_as_resolved": "7%"}, "dielectric constant κ": {"bar": "missed, with an error in a change of 37% (45% among films), against a bar of 15% and 90% for predicting no change", "least_change_taken_as_resolved": "57%"}, "Tauc gap": {"bar": "missed, with an error in a change of 23%, against a bar of 9% and 39% for predicting no change", "least_change_taken_as_resolved": "26%"}, "mean bond length": {"bar": "missed, with an error in a change of 2.7% among films, against a bar of 2% and 22% for predicting no change", "least_change_taken_as_resolved": "4%"}, "mean coordination number": {"bar": "missed, with an error in a change of 13% (15% among films), against a bar of 10% and 69% for predicting no change", "least_change_taken_as_resolved": "17%"}}}, "density_g_per_cm3": {"mean": 4.391, "standard_error": 0.032, "cells": 6}, "youngs_modulus_gpa": {"mean": 128.768, "standard_error": 7.72, "cells": 6}, "refractive_index": {"mean": 2.046, "standard_error": 0.011, "cells": 4}, "static_dielectric_constant": {"mean": 18.118, "standard_error": 0.806, "cells": 4}, "tauc_gap_ev": {"mean": 4.315, "standard_error": 0.037, "cells": 4}, "mean_coordination": {"mean": 5.703, "standard_error": 0.06, "cells": 6}, "mean_bond_length_angstrom": {"mean": 2.051, "standard_error": 0.009, "cells": 6}, "formation_energy_ev_per_atom": {"mean": -3.407, "standard_error": 0.006, "cells": 6}, "reuss_lower_bound_on_youngs_modulus_gpa": 113.46, "neighbours": {"Al": {"O": {"number": 4.72, "median_distance_angstrom": 1.82}}, "La": {"O": {"number": 8.63, "median_distance_angstrom": 2.58}}, "O": {"Al": {"number": 1.143, "median_distance_angstrom": 1.82}, "La": {"number": 0.607, "median_distance_angstrom": 2.58}, "Ti": {"number": 0.93, "median_distance_angstrom": 1.93}, "Zr": {"number": 0.617, "median_distance_angstrom": 2.142}}, "Ti": {"O": {"number": 5.409, "median_distance_angstrom": 1.93}}, "Zr": {"O": {"number": 6.583, "median_distance_angstrom": 2.142}}}, "spectrum": {"note": "Near and below the gap it includes the defect states that so fast a quench leaves.", "photon_energy_ev": [3.3, 3.8, 4.3, 4.8, 5.3, 5.8, 6.3, 6.8, 7.3], "epsilon_2": [0.0, 0.0, 0.032, 0.367, 1.239, 2.368, 3.025, 3.391, 3.75]}, "notes_on_the_results": {"remarks": ["HSE06's highest filled and lowest empty levels at Γ, which may be a defect's, lie 3.93, 4.12, 4.13, 4.30 eV apart in the cells. It puts the six levels on each side of the gap 1.24 eV further apart, on average, than r²SCAN does.", "Tauc's line is fitted to the cells' mean r²SCAN spectrum of independent electrons, raised by that much, where α is 30,000 to 200,000 cm⁻¹. α first reaches 10,000 cm⁻¹ at 4.60 eV and 100,000 cm⁻¹ at 5.20 eV.", "The cells' own indices are 2.027, 2.075, 2.049, 2.034, and those cells' mean density is 4.395 g/cm³."]}, "run_times": ["melt and quench on the learned potential PET-MAD-S 1.6 (with VASP's single points, to correct its pressure), 6 runs (101 atoms): 3,933 to 9,140 s each on 4 vCPUs (AMD EPYC, Intel Xeon).", "r²SCAN+rVV10 relaxation in VASP, 6 runs (101 atoms): 418 to 1,903 s each on 16 vCPUs (AMD EPYC).", "r²SCAN response to a field in VASP, 4 runs (101 atoms): 1,304 to 2,417 s each on 16 vCPUs (AMD EPYC, Intel Xeon).", "r²SCAN+rVV10 force constants in VASP, 4 runs (101 atoms): 579 to 918 s each on 16 vCPUs (AMD EPYC, Intel Xeon).", "r²SCAN+rVV10 elastic constants in VASP, 6 runs (101 atoms): 1,192 to 2,302 s each on 16 vCPUs (AMD EPYC, Intel Xeon).", "HSE06 levels in VASP, 4 runs (101 atoms): 218 to 515 s each on 16 vCPUs (AMD EPYC, Intel Xeon).", "r²SCAN optical spectrum in VASP, 4 runs (101 atoms): 764 to 1,178 s each on 16 vCPUs (AMD EPYC, Intel Xeon)."]}